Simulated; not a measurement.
{"formula": "MgZn7Se8", "space_group": "F-43m", "property": "a dopant's or impurity's charge states, levels and formation energy", "of": {"defect": "B on Zn's site", "site": ["Zn", "24g", 0.0001, 0.25, 0.25]}, "series": ["Guests on Zn's site in MgZn7Se8 (F-43m)", "B on Zn's site in different crystals"], "results": {"r²SCAN": {"method": {"name": "r²SCAN supercell at one k-point, searched from several starting structures in PBEsol, corrected for its size, and set against HSE06's band edges, with the energies of the states that are stable or nearly so from a larger supercell of 128 atoms", "program": "VASP 6.6.1 for the supercells and the alignment of the band edges, and our DFT code for the host's permittivities, gap in HSE06 and competing phases, with our own scripts for the search, the relaxations and the size correction", "known_error": "As it's run here, 16 levels of single donors were 0.12 eV from measured ones on average, or 39% of their mean depth. It gave no value for 4 more, which may be the harder ones. The tests of the method as it's run here weren't blind: the calculation, and our rules for which values count, were refined after results on those cases had been seen, though nothing was fitted to them. With earlier builds and no larger supercell, a blind test missed our pass mark on 20 donors, whose depths were 0.15 eV from measured ones on average (75% of the mean depth). Formation energies were checked only for 8 interstitial 3d metals in Si, and were 0.43 eV (16%) from measured ones on average, and mostly too low.", "formation_energies": "They are VASP's, all raised by 0.03 eV, which is our DFT code's difference from it on single points at a charge of +1, each with its own elements. That is because VASP's PAW files here are lighter."}, "values": {"host_band_gap_in_HSE06_eV": 2.5, "stable_charges": [1, 0], "transition_levels": [{"charges": "+1/0", "rests_on": "a hydrogen-like model with r²SCAN's band mass", "above_valence_band_eV": 2.47, "below_conduction_band_eV": 0.02, "kind": "shallow donor"}], "formation_energy_with_fermi_level_at_valence_band_top_eV": {"+1": 0.15, "0": 2.62, "-1": 5.17}, "formation_energy_with_fermi_level_in_mid_gap_eV": 1.4, "growth_for_these_energies": {"favours_the_defect": "most", "chemical_potentials_from_elements_at_0_K_eV": {"B": -0.37, "Zn": -1.6}, "in_equilibrium_with": ["the phases into which the crystal would decompose, in its place", "solid BSe from our own calculations", "solid ZnSe from the Materials Project"]}}, "bader_charges": {"method": "Bader's partition of r²SCAN's density in our DFT code, on VASP's structures and spins, in units of e. They are usually much smaller than formal charges.", "by_the_cell's_charge": {"+1": {"guest": 0.79, "atom_that_it_replaces": 0.84, "nearest_neighbours": [{"element": "Se", "count": 4, "mean_charge": -0.81, "in_the_perfect_crystal": -0.94}]}}}, "second_code": {"method": "Our DFT code repeated the stable states in r²SCAN as single points on VASP's structures and spins, with its own PAW files and its own energies of the elements. It then searched each for a lower electronic state, with the spin free and the atoms held. The structures, the band edges, any change in a larger supercell and any hydrogen-like estimate are taken from the first calculation, so those aren't checked.", "formation_energy_from_the_elements_in_mid_gap": {"VASP_eV": 2.6, "dft_eV": 2.63, "difference_as_percent": 1.1}, "search_by_charge": {"+1": "It found no state more than 0.05 eV lower."}}}, "HSE06": {"method": {"name": "HSE06 supercell at one k-point, with the atoms relaxed from where r²SCAN left them after a search in PBEsol, and corrected for its size, with r²SCAN's changes of energy in a larger supercell of 128 atoms", "program": "Our DFT code, after the semilocal runs in VASP 6.6.1, with our own scripts for the search, the relaxations and the size correction", "known_error": "As it's run here, 19 levels of single donors were 0.10 eV from measured ones on average, or 32% of their mean depth. It gave no value for 1 more, which may be the harder ones. The tests of the method as it's run here weren't blind: the calculation, and our rules for which values count, were refined after results on those cases had been seen, though nothing was fitted to them. With an earlier build of VASP, no larger supercell and the atoms held, a blind test missed our pass mark on 20 donors, whose depths were 0.13 eV from measured ones on average (59% of the mean depth)."}, "values": {"host_band_gap_eV": 2.5, "stable_charges": [1, 0], "transition_levels": [{"charges": "+1/0", "rests_on": "a hydrogen-like model with r²SCAN's band mass", "above_valence_band_eV": 2.47, "below_conduction_band_eV": 0.02, "kind": "shallow donor"}]}}, "DD-RSH-CAM": {"method": {"name": "DD-RSH-CAM supercell at one k-point, with the atoms relaxed from where r²SCAN left them after a search in PBEsol, and corrected for its size, with r²SCAN's changes of energy in a larger supercell of 128 atoms", "program": "Our DFT code, after the semilocal runs in VASP 6.6.1, with our own scripts for the search, the relaxations and the size correction", "known_error": "As it's run here, 20 levels of single donors were 0.15 eV from measured ones on average, or 50% of their mean depth, and mostly too deep. The tests of the method as it's run here weren't blind: the calculation, and our rules for which values count, were refined after results on those cases had been seen, though nothing was fitted to them. With an earlier build of VASP, no larger supercell and the atoms held, a blind test missed our pass mark on 17 donors, whose depths were 0.19 eV from measured ones on average (79% of the mean depth)."}, "values": {"host_band_gap_eV": 3.2, "stable_charges": [1, -1], "further_charges_may_be_stable": true, "transition_levels": [{"charges": "+1/-1", "above_valence_band_eV": 3.11, "below_conduction_band_eV": 0.09}]}}}, "agreement": "The functionals r²SCAN, HSE06 and DD-RSH-CAM agree that this defect can turn positive (a donor level), but not on whether it can also turn negative (an acceptor level): in r²SCAN and HSE06 it is stable at a charge of +1 and 0; in DD-RSH-CAM at +1 and −1. A level counts here however deep it is, and needn't dope the crystal. Further charges may be stable in DD-RSH-CAM. The one level that can be compared is (+1/0): r²SCAN and HSE06 make it shallow by the same hydrogen-like model, and differ by under 1% of the gap. These results aren't independent: the hybrids start from r²SCAN's structures and spins, or from each other's, and try no other charge, and r²SCAN takes HSE06's band edges.", "formation_energy_from_the_elements_in_mid_gap": {"about": "The guest comes from its element at 0 K, and any atom that it replaces returns to its own, so no compound limits their chemical potentials. The Fermi level is in the middle of HSE06's gap, and each method has its own lowest charge there. The elements have r²SCAN's structures and magnetic orders in each method, but for weak moments and moves worth under 0.05 eV, and any change that r²SCAN found in a larger supercell is added in each. Unless it's noted otherwise, the r²SCAN and rev-vdW-DF2 values are VASP's, shifted by our DFT code's difference from it on single points in r²SCAN. The HSE06 value comes from the same code and supercells as its levels, with no dispersion forces. The rev-vdW-DF2 value comes from single points in VASP on r²SCAN's structures and spins, at each charge within 0.5 eV of the lowest in r²SCAN. HSE06's and rev-vdW-DF2's formation energies haven't been checked against measurements.", "r²SCAN": {"program": "VASP, shifted towards our DFT code", "charge": 1, "energy_eV": 2.63}, "HSE06": {"program": "our DFT code", "charge": 1, "energy_eV": 2.54, "by_charge_with_fermi_level_at_valence_band_top_eV": {"+1": 1.29}}, "rev-vdW-DF2": {"program": "VASP, shifted towards our DFT code", "charge": 1, "energy_eV": 2.23}, "agreement": {"on_the_sign": "they agree", "spread_eV": 0.4, "spread_as_percent_of_the_mean_size": 16}}, "explaining_quantities": {"about": "These are for the first supercell, and the charges that came out stable, except those whose energy is only an estimate. Each functional relaxes from the last one's structure, and stops once it's predicted to gain under 8 meV more (16 in r²SCAN, after its first step), so distances may be a few hundredths of an Å off its own minimum, or still the last one's. One k-point can split bonds that should be equal, by as much as 6% for a soft centre in a narrow gap, and so a splitting of that size doesn't show a real distortion. A guest's move off its site may be false too. Orbitals are Kohn–Sham ones at the supercell's one k-point, which misses the band edges, and count from that functional's own valence-band top with no correction for the cell's charge, so they aren't transition levels. The nearest atoms needn't all be bonded.", "host_band_edges_on_r²SCAN's_structure_with_the_mean_potentials_aligned": {"r²SCAN": {"valence_band_top_eV": 0.0, "conduction_band_bottom_eV": 1.95}, "HSE06": {"valence_band_top_eV": -0.34, "conduction_band_bottom_eV": 2.15}}, "host_static_permittivity_in_r²SCAN_principal_values": [9.2, 9.2, 9.2], "r²SCAN": {"moments_and_shares": "within VASP's atomic spheres", "nearest_atoms_of_the_replaced_atom_Å": {"Se": [2.45, 2.45, 2.47, 2.47]}, "by_charge": {"+1": {"no_atom_moved_in_this_functional": true, "nearest_atoms_Å": {"Se": [2.12, 2.12, 2.15, 2.15]}, "guest_off_its_site_Å": 0.03, "largest_move_of_a_host_atom_Å": 0.34, "the_cell's_moment_μB": 0, "highest_filled_orbital": {"eV": -0.18, "percent_on_the_guest": 0}, "lowest_empty_orbital": {"eV": 2.57, "percent_on_the_guest": 9}}}}, "HSE06": {"moments_and_shares": "Hirshfeld's and Voronoi's, in our DFT code", "nearest_atoms_of_the_replaced_atom_Å": {"Se": [2.45, 2.45, 2.47, 2.47]}, "by_charge": {"+1": {"nearest_atoms_Å": {"Se": [2.11, 2.11, 2.14, 2.14]}, "guest_off_its_site_Å": 0.01, "largest_move_of_a_host_atom_Å": 0.34, "the_cell's_moment_μB": 0, "highest_filled_orbital": {"eV": -0.19, "percent_on_the_guest": 0}, "lowest_empty_orbital": {"eV": 3.16, "percent_on_the_guest": 5}}}}, "DD-RSH-CAM": {"moments_and_shares": "Hirshfeld's and Voronoi's, in our DFT code", "nearest_atoms_of_the_replaced_atom_Å": {"Se": [2.46, 2.46, 2.47, 2.47]}, "by_charge": {"+1": {"nearest_atoms_Å": {"Se": [2.1, 2.1, 2.12, 2.12]}, "guest_off_its_site_Å": 0.01, "largest_move_of_a_host_atom_Å": 0.35, "the_cell's_moment_μB": 0, "highest_filled_orbital": {"eV": -0.18, "percent_on_the_guest": 0}, "lowest_empty_orbital": {"eV": 3.8, "percent_on_the_guest": 7}}, "-1": {"nearest_atoms_Å": {"Se": [2.06, 2.15, 2.15], "Zn": [2.08]}, "guest_off_its_site_Å": 1.27, "largest_move_of_a_host_atom_Å": 1.1, "the_cell's_moment_μB": 0, "highest_filled_orbital": {"eV": 1.19, "percent_on_the_guest": 21}, "lowest_empty_orbital": {"eV": 4.06, "percent_on_the_guest": 3}}}}}, "structure": {"host": {"relaxed_in": "r²SCAN", "relaxed_by": "our DFT code", "cell": {"a": 11.404}, "sites": [["Mg", "4a", 0, 0, 0], ["Zn", "4b", 0.5, 0.5, 0.5], ["Zn", "24g", 0.0001, 0.25, 0.25], ["Se", "16e", 0.128, 0.128, 0.128], ["Se", "16e", 0.6251, 0.6251, 0.6251]], "starting_structure": "an ordered model of a disordered alloy, made by putting other elements into a structure from the Materials Project or the Crystallography Open Database and relaxing it with the learned potential PET-OMat"}, "defect_in_r²SCAN": {"supercell_vectors_Å": [[0.0, 11.404, 0.0], [-11.404, 0.0, 0.0], [0.0, 0.0, 11.404]], "the_16_nearest_atoms_from_the_guest_by_charge_Å": {"+1": [["Se", 1.24, -1.23, -1.21], ["Se", 1.24, 1.21, 1.23], ["Se", -1.26, -1.23, 1.23], ["Se", -1.26, 1.23, -1.23], ["Zn", 2.78, 2.81, -0.03], ["Zn", 2.78, 0.03, -2.81], ["Zn", 2.78, -2.82, 0.05], ["Zn", 2.78, -0.05, 2.82], ["Zn", 0.02, 2.81, -2.81], ["Zn", 0.01, -2.82, 2.81], ["Mg", -0.04, -2.82, -2.82], ["Mg", -0.04, 2.82, 2.82], ["Zn", -2.83, 2.81, 0.06], ["Zn", -2.83, -0.06, -2.81], ["Zn", -2.83, -2.82, -0.05], ["Zn", -2.83, 0.05, 2.82]]}}}, "notes": {"on all the methods": ["Charges from +1 to −1 were calculated, in a supercell of 64 atoms whose images lie 11.4 Å apart. There, at one mean-value k-point, away from Γ, VASP relaxed 56 defect structures with PBEsol, and then, with r²SCAN, the best at each charge that the defect held. A relaxation stops, often at its first step in the second functional, once it is predicted to gain under 4 meV more in the first or 8 meV in the second (16 after its first step), and that gain is counted. One that runs out of steps may have up to 50 meV left. The size correction (after Kumagai and Oba) uses a static permittivity of 9.2. Of the structures in PBEsol, 28 began from random distortions on the reported site, at charges of +1, 0 and −1, and 20 of these came to no usable end. Where PBEsol left other forms near the best there, the lowest few were relaxed in r²SCAN too. Last, four in PBEsol began from the best structure of a nearby charge. That stage found no clearly lower state that is counted. Since the first supercell's size can decide between close structures, one more of them, at a charge of −1, was relaxed in r²SCAN in a larger one too. No clearly lower state came of that. Each of two sites of Zn had its own search through the charges. The numbers here are for the site Zn2, on which the defect costs least in r²SCAN, to within 0.05 eV, at a charge of −1.", "The levels on the other site are only for information, and are from r²SCAN's energies in the first supercell, counted from HSE06's valence-band top. On Zn1 it costs 0.13 eV more in mid-gap, and has (+1/0) shallow, about 0.024 eV from the conduction-band bottom by a hydrogen-like model.", "Only the nearest neighbours are listed, so longer bonds may be left out.", "An element's sites are numbered in the order in which the structure lists them.", "Every value leaves out spin–orbit coupling, which in r²SCAN narrows the host's gap by 0.12 eV (6%).", "The host was relaxed with its symmetry kept. On a coarser k-mesh that both codes took, VASP's gap with the supercell's PAW files differs from our DFT code's in HSE06 by −0.019 eV (−0.7%), and in DD-RSH-CAM by −0.023 eV (−0.7%).", "DD-RSH-CAM's share of exact exchange comes from the electronic permittivity in r²SCAN, and wasn't made self-consistent. Fitted to the screening in the random-phase approximation on r²SCAN's bands, its inverse range is 1.22 Å⁻¹.", "The search can still miss a lower structure. In 91 settled defects of a random sample, twelve further random starting structures at each charge that they held lowered the least energy at some Fermi level by over 0.1 eV in 11, in r²SCAN's first supercell. The median of those falls was 0.4 eV (17% of the gap), and the largest 1.9 eV. Counting unstable charges too, 27 of 424 states fell by over 0.1 eV. This record's values include no such further random structures.", "To scale any error here, 0.1 eV is 4% of this crystal's gap in HSE06. The tests and other runs of ours that the methods' notes cite mostly used earlier builds of the programs."], "on r²SCAN": ["Aligned by the mean electrostatic potential, HSE06's valence-band top lies 0.34 eV below r²SCAN's, and its conduction-band bottom 0.20 eV above r²SCAN's, whose gap is 1.95 eV with the supercell's settings. Unless it is said below, a deep level stays put while those edges move, so its depth changes by that edge's shift.", "With r²SCAN, VASP also relaxed the states that are stable or nearly so in a larger supercell, of 128 atoms whose images lie 16.1 Å apart, and corrected them likewise. That changed their energies by +0.04 eV at +1, +0.02 eV at 0 and +0.17 eV at −1. The results include those changes, while the structures are the first cell's. Any other charge takes the change of the nearest one that was repeated. Counting from the valence-band top, the first cell alone gave (+1/−1) at 2.45 eV.", "The level (+1/0) is shallow: no deeper state of its electron was found by a search that began in PBEsol, and a hydrogen-like model with a calculated band mass of 0.14 free-electron masses binds it by roughly 0.024 eV. No negative state was found to be stable in the gap (though the crossing (+1/−1) lies only 0.01 eV inside the conduction band).", "At a charge of +1, it has 4 Se at 2.12 to 2.15 Å, where Zn had 4 Se at 2.46 Å.", "At a charge of −1 it or the atoms near it can rearrange, but the best such structure that was found misses being stable by 0.05 eV where it comes nearest: it has 1 Zn at 2.05 Å and 3 Se at 2.08 to 2.17 Å, where Zn had 4 Se at 2.46 Å (of which 1 Se is now 3.80 Å away), and lies 1.3 Å off the site, and one Zn atom has moved 1.2 Å towards the defect's site.", "These energies put the crystal 8 meV per atom above its competing phases of other formulas, which is within the functional's error, so it is taken as level with them, which narrows the chemical potentials' range or fixes them.", "HSE06 often makes so wide a gap too narrow, by a few tenths of an eV or, in the widest, by over 2 eV, so levels may lie further from one edge or both than is given, and one just inside the true gap may be missed. The edges' error also passes into the formation energies of charged states, and of those with a shallow or localised carrier.", "The chemical potentials rest on energies at 0 K in r²SCAN, by our DFT code, of the elements, the host and any competing phases, each relaxed within its symmetry and searched for lower magnetic states in small cells. Those phases were picked from lists of known and predicted crystals by earlier calculations and learned potentials' estimates, so one may have been missed. Unmeasured cells that seem to be only the host with a little of the guest weren't counted.", "The formation energy depends only on the difference between the two chemical potentials, and other pairs may give the same.", "The potentials depend on a compound of which our lists have no measured structure. If it isn't really so stable, the defect would usually cost less."], "on HSE06": ["Our DFT code then relaxed the perfect cell and four of the defect's structures in HSE06, on the same lattice. The perfect cell's atoms hardly moved. The valence-band top and the gap of 2.50 eV are HSE06's by our DFT code for the crystal's own cell, whose atoms were relaxed likewise, but on a k-mesh and with its symmetry kept. That hardly changed the gap.", "At each structure's end our DFT code searched for a lower electronic state, with the net spin free. The atoms were held in that search, so it can miss a state that is lower only once they have moved. For the states that count it found none more than 0.03 eV lower.", "With r²SCAN, VASP also relaxed the states that are stable or nearly so in a larger supercell, of 128 atoms whose images lie 16.1 Å apart, and corrected them likewise. That changed their energies by +0.04 eV at +1, +0.02 eV at 0 and +0.17 eV at −1. HSE06 wasn't run in that cell, and its energies at those charges are given the same changes. Any other charge takes the change of the nearest one that was repeated.", "As the Fermi level rises through the gap, the defect's charge goes from +1 to 0. (+1/0) is shallow: no deeper state of its electron was found, and a hydrogen-like model with a calculated band mass of 0.14 free-electron masses binds it by roughly 0.024 eV. No negative state was found to be stable in the gap (though the crossing (+1/−1) lies only 0.15 eV inside the conduction band).", "Counting from the valence-band top, the study from r²SCAN's energies, in the same gap, has (+1/0) shallow, about 0.024 eV from the conduction-band bottom by a hydrogen-like model.", "At a charge of +1, it has 4 Se at 2.11 to 2.14 Å, where Zn had 4 Se at 2.46 Å.", "At a charge of −1 it can rearrange, but the best such structure that was found misses being stable by 0.32 eV where it comes nearest: it has 1 Zn at 2.06 Å and 3 Se at 2.07 to 2.15 Å, where Zn had 4 Se at 2.46 Å (of which 1 Se is now 3.75 Å away), and lies 1.3 Å off the site, and one Zn atom has moved 1.2 Å towards the defect's site.", "The defect's own relaxation in HSE06 gained 0.01 eV at +1, 0.01 eV at 0 and 0.02 eV at −1.", "A shallow level's depth isn't the hybrid's own, since the model takes the mass and permittivity that the study in r²SCAN used. HSE06 often makes so wide a gap too narrow, by a few tenths of an eV or, in the widest, by over 2 eV, so levels may lie further from one edge or both than is given, and one just inside the true gap may be missed."], "on DD-RSH-CAM": ["Our DFT code then relaxed the perfect cell and four of the defect's structures in DD-RSH-CAM, on the same lattice. The perfect cell's atoms moved by up to 0.01 Å, which gained 0.01 eV, and the defect's structures were given the same moves beforehand. The valence-band top and the gap of 3.20 eV are DD-RSH-CAM's by our DFT code for the crystal's own cell, whose atoms were relaxed likewise, but on a k-mesh and with its symmetry kept. That hardly changed the gap. DD-RSH-CAM's share of exact exchange falls from 100% at short range to 16% at long range, which is the inverse of the crystal's electronic permittivity, and is half way between at 0.4 Å.", "At each structure's end our DFT code searched for a lower electronic state, with the net spin free. The atoms were held in that search, so it can miss a state that is lower only once they have moved. For the states that count it found none more than 0.03 eV lower.", "With r²SCAN, VASP also relaxed the states that are stable or nearly so in a larger supercell, of 128 atoms whose images lie 16.1 Å apart, and corrected them likewise. That changed their energies by +0.04 eV at +1, +0.02 eV at 0 and +0.17 eV at −1. DD-RSH-CAM wasn't run in that cell, and its energies at those charges are given the same changes. Any other charge takes the change of the nearest one that was repeated.", "As the Fermi level rises through the gap, the defect's charge goes from +1 to −1. (+1/−1) lies 3.11 eV above the valence-band top and 0.09 eV below the conduction-band bottom. It takes more than one electron at once, but there the charge 0 lies 0.07 eV higher by a hydrogen-like estimate, so near that a negative U isn't shown.", "Counting from the valence-band top, the study from r²SCAN's energies, in HSE06's gap of 2.5 eV, has (+1/0) shallow, about 0.024 eV from the conduction-band bottom by a hydrogen-like model.", "At a charge of +1, it has 4 Se at 2.11 Å, where Zn had 4 Se at 2.46 Å. At a charge of −1, it has 3 Se at 2.06 to 2.15 Å and 1 Zn at 2.08 Å, where Zn had 4 Se at 2.46 Å (of which 1 Se is now 3.73 Å away), and lies 1.3 Å off the site, and one Zn atom has moved 1.1 Å towards the defect's site.", "The defect's own relaxation in DD-RSH-CAM gained 0.03 eV at +1, 0.04 eV at 0 and 0.06 eV at −1.", "A charge of 0 came out stable in r²SCAN, and here its energy is only an estimate, so the level that skips it may be false.", "The level (+1/−1) lies so near the conduction-band bottom that the charge −1 may not be stable."]}, "run_times": ["HSE06 single point, with a search for lower states, in our DFT code (64 atoms): 236 s on 8 vCPUs (AMD EPYC).", "HSE06 relaxation, with a search for lower states, in our DFT code, 5 runs (64 atoms): 92 to 1,229 s each on 8 vCPUs (AMD EPYC, Intel Xeon).", "HSE06 band edges of the host in our DFT code (16 atoms): 20 s on 16 vCPUs (AMD EPYC).", "HSE06 relaxation of the host's own cell in our DFT code (16 atoms): 105 s on 8 vCPUs (Intel Xeon).", "HSE06 band edges of the host in our DFT code (16 atoms): 64 s on 8 vCPUs (AMD EPYC).", "DD-RSH-CAM single point, with a search for lower states, in our DFT code (64 atoms): 449 s on 8 vCPUs (Intel Xeon).", "DD-RSH-CAM relaxation, with a search for lower states, in our DFT code, 5 runs (64 atoms): 292 to 1,900 s each on 8 vCPUs (AMD EPYC, Intel Xeon).", "DD-RSH-CAM band edges of the host in our DFT code (16 atoms): 48 s on 16 vCPUs (AMD EPYC).", "DD-RSH-CAM relaxation of the host's own cell in our DFT code (16 atoms): 224 s on 8 vCPUs (Intel Xeon).", "DD-RSH-CAM band edges of the host in our DFT code (16 atoms): 260 s on 8 vCPUs (Intel Xeon).", "HSE06 single point of a reference in our DFT code, 2 runs (2 to 12 atoms): 15 to 18 s each on 8 vCPUs (AMD EPYC).", "r²SCAN single point, with a search for lower states, in our DFT code, 2 runs (64 atoms): 48 to 77 s each on 8 vCPUs (AMD EPYC).", "r²SCAN single point of a reference in our DFT code, 2 runs (2 to 12 atoms): 4 s each on 8 vCPUs (AMD EPYC)."]}